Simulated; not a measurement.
{"formula": "ZnTe", "space_group": "F-43m", "property": "refractive index and optical absorption", "method": {"name": "r²SCAN with spin–orbit coupling, by independent particles, with the shift that would give HSE06's gap without the coupling, and without excitons, local fields or phonons", "program": "dft", "known_error": "In our tests it missed 15 measured gaps of compounds of Tl, Pb or Bi by 0.4 eV on average, mostly too low, and eight refractive indices were 4% too high."}, "notes": ["Each transition is smeared by 0.1 eV, which limits how well an onset is placed.", "The onsets share the error of HSE06's gap. In our tests on 150 semiconductors to which it gave 1 to 4 eV, HSE06 missed the measured gap by 0.3 eV on average, and was up to about 1 eV too narrow in ionic ones.", "The remaining notes are on the crystal's structure and ground state.", "The gap in r²SCAN+rVV10 is typically 20 to 30% too narrow, by our tests.", "With spin–orbit coupling a gap in r²SCAN+rVV10 is usually too narrow, so it needn't be nearer the real one than the gap without."], "caution": "Some of these results are doubtful; see the notes after them.", "structure": {"cell": {"a": 6.082}, "sites": [["Zn", "4a", 0, 0, 0], ["Te", "4c", 0.25, 0.25, 0.25]], "relaxed_in": "r²SCAN+rVV10", "starting_structure": "a measured one from the Crystallography Open Database"}, "values": {"refractive_index_at_long_wavelengths": 2.73, "electronic_permittivity": 7.45, "refractive_index_at_589_nm": 3.06, "abbe_number": null, "onset_of_direct_absorption_at_1_per_μm_eV": 2.14, "onset_above_band_gap_eV": 0.09, "onset_of_direct_absorption_at_10_per_μm_eV": 3.18, "direct_absorption_at_589_nm_per_μm": 0.67, "efficiency_of_an_ideal_solar_cell_0.5_μm_thick_by_direct_absorption_percent": 18.7}, "measured": ["The measured band gap is 2.39 eV, at 2 K, taken here to be of the form with space group F-43m (quoted by Camargo-Martínez and Baquero, arXiv:1206.3780, 2012).", "The measured electronic permittivity is 7.28, at 300 K, from the refractive index (quoted by Li, Journal of Physical and Chemical Reference Data, 1984).", "The measured refractive index is 2.719, for light of 2,000 nm, at 293 K, by a fit to measured indices (assessed by Li, Journal of Physical and Chemical Reference Data, 1984).", "A measured gap includes the effects of vibrations and of spin–orbit coupling, which usually narrow it, and an optical one is lower again by the exciton's binding. Where the gap is indirect, a value that isn't said to be direct or indirect may be the lowest direct gap.", "An index that is measured with visible or near-infrared light lies above its long-wavelength limit, and the more so the nearer the light is to the gap.", "Measured: electronic permittivity 7.4.", "Measured: electronic permittivity 7.28 (sphalerite).", "Measured: refractive index 2.98 (visible).", "Measured: refractive index 2.99 (cubic, at 633 nm).", "Measured: refractive index 2.93 (cubic, point group -43m, single crystal, at 690 nm)."], "ground_state": {"method": "r²SCAN+rVV10", "program": "dft", "energy_above_hull_meV_per_atom": 0, "magnetic_order": "none"}, "notes_on_the_results": {"notes": ["Every transition is moved up by 0.46 eV, which without the coupling would make the least direct gap 2.32 eV, as in HSE06. The coupling narrows r²SCAN's least direct gap by 0.27 eV, to 1.60 eV, which the shift makes 2.05 eV. It narrows r²SCAN's band gap by 0.27 eV, and the same change turns the 2.32 eV in HSE06 into 2.05 eV.", "The absorption at 589 nm is rough: near that height above the edge, a sum on this k-mesh without the coupling is up to 20% off the converged absorption. The absorption that is given below without the coupling is the converged one.", "Up to 9 eV, the mean ε₂, smoothed, has a peak of 21 at 5.3 eV.", "Light of 589 nm lies above the direct gap, so the index there is the real part of a complex one, which we haven't tested and which can change fast with the wavelength. The index rises by 0.1998 from 656 to 486 nm, for an Abbe number of 10.3, which doesn't count, since the crystal absorbs at or near those wavelengths.", "Sunlight (AM1.5G) offers 13.5 mA/cm² above the band gap of 2.05 eV, of which a film 500 nm thick on a mirror, with no reflection at its front, absorbs 11.6. With only the radiative loss of a perfect absorber with that gap, a film's efficiency would be 18.7%.", "Without the coupling, by the same functional and shift, absorption would reach 1 per μm at 2.37 eV, which is 0.05 eV above its band gap of 2.32 eV; the index at 589 nm would be 3.00; a film's efficiency would be 14.5%."]}, "run_times": {"this_property": ["r²SCAN single point, 2 runs (2 atoms): 2 s (6×6×6 k-mesh) and 2 s (9×9×9 k-mesh) on 4 vCPUs (Intel Xeon).", "r²SCAN single point with band energies, 2 runs (2 atoms, 6×6×6 k-mesh): 2 s (bands at 45 k-points) and 2 s (bands at 9 k-points) on 4 vCPUs (Intel Xeon).", "HSE06 single point with band energies (2 atoms, 6×6×6 k-mesh, bands at 3 k-points): 22 s on 16 vCPUs (Intel Xeon).", "r²SCAN+SOC single point with band energies (2 atoms, 6×6×6 k-mesh, with a search for the band edges): 25 s on 4 vCPUs (Intel Xeon).", "r²SCAN+SOC single point with independent-particle optics (2 atoms, 7×7×7 k-mesh, 28×28×28 k-mesh for the optics, 22 empty bands): 2.2 min on 16 vCPUs (Intel Xeon).", "r²SCAN single point with independent-particle optics, 2 runs (2 atoms, 7×7×7 k-mesh, 11 empty bands): 5 s and 35 s (28×28×28 k-mesh for the optics) on 4 vCPUs (Intel Xeon).", "Together these used 45 vCPU-minutes."]}}